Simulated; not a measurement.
{"formula": "La6Sb4O12Te3", "space_group": "Fd-3m", "property": "lattice thermal conductivity", "of": {"temperature_K": 600}, "method": {"name": "the phonons' Boltzmann equation with three-phonon, four-phonon and isotope scattering, and wave-like tunnelling between branches, on forces from r²SCAN", "program": "The DFT code, phono3py 4.13 and FourPhonon 1.3, with our own scripts for the force constants", "known_error": "In our test of r²SCAN near 300 K on 7 crystals with such strongly damped phonons, it was typically a factor of 1.4 from the measured value, and mostly too low."}, "notes": ["The crystal is taken as perfectly ordered, and any mixing of its elements on one kind of site, as in a solid solution, would usually lower the conductivity, and greatly if their masses differ widely.", "The conductivity is a mean over directions, for the perfect lattice as it is at 0 K, whether or not that survives to this temperature.", "The force constants were fitted to the forces in 24 randomly displaced supercells, with Born charges found by perturbation theory with r²SCAN.", "The strongest bonds set the cubic forces' share, which says little of a loosely held atom.", "The carriers' medians are weighted by the heat that each mode carries, and that of the free path needn't be the product of the other two. These medians follow whichever modes still carry the heat, so more scattering can raise them.", "Branches are counted from the lowest at each wavevector.", "The phonons' mesh has 125 wavevectors, and a listed mode's share of the heat is that of all its equivalent wavevectors together. The modes nearest Γ also stand for the longer waves that the mesh misses, so their shares, and those of the lowest frequencies, depend on the mesh.", "Tunnelling between branches is in the conductivity, and is left out of the shares of the heat and of the medians.", "An element's sites are numbered in the order in which the structure lists them.", "Wavevectors q are in the reciprocal axes of the conventional cell.", "The values leave out spin–orbit coupling."], "caution": "Some of these results are doubtful; see the notes after them.", "values": {"conductivity_W_per_m_K": 1.5, "isotopically_pure_conductivity_W_per_m_K": 1.5, "conductivity_in_100_nm_grains_W_per_m_K": 1.1, "frequency_below_which_heat_is_carried_in_100_nm_grains_cm-1": {"50%": 33, "90%": 119}, "percent_of_heat_by_the_lowest_three_branches_in_100_nm_grains": 74, "lattice_thermal_diffusivity_mm2_per_s": 0.71, "isochoric_heat_capacity_MJ_per_m3_K": 2.05, "heat_carriers": {"median_free_path_nm": 49, "median_speed_km_per_s": 2.2, "median_lifetime_ps": 14, "percent_of_heat_capacity_that_carries_half_the_heat": 0.27}, "frequency_below_which_heat_is_carried_cm-1": {"50%": 32, "90%": 82}, "percent_of_heat_by_frequency_cm-1": {"0 to 20": 25, "20 to 40": 46, "40 to 60": 17, "60 to 80": 2, "80 to 100": 3, "100 to 120": 1, "120 to 140": 2, "140 to 160": 1, "over 160": 4}, "percent_of_heat_by_branch": {"1": 28, "2": 24, "3": 30, "4": 0, "5": 1, "6": 1, "7 to 150": 16}, "modes_that_carry_the_most_heat": [{"branch": 3, "at": "q = (1/5, 1/5, 1/5)", "equivalent_wavevectors": 8, "frequency_cm-1": 32, "speed_km_per_s": 4.1, "lifetime_ps": 23, "percent_of_heat": 18.9}, {"branch": 2, "at": "q = (2/5, 0, 0)", "equivalent_wavevectors": 6, "frequency_cm-1": 19, "speed_km_per_s": 2.1, "lifetime_ps": 43, "percent_of_heat": 6.7}, {"branch": 1, "at": "q = (2/5, 0, 0)", "equivalent_wavevectors": 6, "frequency_cm-1": 19, "speed_km_per_s": 2.1, "lifetime_ps": 43, "percent_of_heat": 6.7}, {"branch": 1, "at": "q = (2/5, 2/5, 0)", "equivalent_wavevectors": 12, "frequency_cm-1": 28, "speed_km_per_s": 2.3, "lifetime_ps": 23, "percent_of_heat": 6.6}, {"branch": 3, "at": "q = (2/5, 0, 0)", "equivalent_wavevectors": 6, "frequency_cm-1": 38, "speed_km_per_s": 4.1, "lifetime_ps": 12, "percent_of_heat": 6.6}, {"branch": 2, "at": "q = (1/5, 1/5, 1/5)", "equivalent_wavevectors": 8, "frequency_cm-1": 17, "speed_km_per_s": 2.3, "lifetime_ps": 23, "percent_of_heat": 5.7}, {"branch": 1, "at": "q = (1/5, 1/5, 1/5)", "equivalent_wavevectors": 8, "frequency_cm-1": 17, "speed_km_per_s": 2.3, "lifetime_ps": 23, "percent_of_heat": 5.7}, {"branch": 2, "at": "q = (3/5, 1/5, 1/5)", "equivalent_wavevectors": 24, "frequency_cm-1": 33, "speed_km_per_s": 2.2, "lifetime_ps": 9.8, "percent_of_heat": 4.9}], "heat_capacity_weighted_anharmonic_linewidth_percent_of_frequency": 5.3, "cubic_forces_at_classical_thermal_displacements_percent_of_harmonic": 22, "four_phonon_percent_of_heat_carrying_phonons_scattering": 8, "tunnelling_percent_of_conductivity": 28}, "structure": {"origin_choice": 2, "cell": {"a": 15.726}, "sites": [["La", "48f", 0.3281, 0.125, 0.125], ["Sb", "32e", 0.2834, 0.2834, 0.2834], ["O", "96g", 0.0311, 0.0311, 0.8449], ["Te", "8a", 0.125, 0.125, 0.125], ["Te", "16d", 0.5, 0.5, 0.5]], "relaxed_in": "r²SCAN", "starting_structure": "a guess, made by putting other elements into another crystal's structure, and relaxing or resizing it with learned potentials"}, "ground_state": {"method": "r²SCAN", "program": "dft", "energy_above_hull_meV_per_atom": 0, "magnetic_order": "none"}, "notes_on_the_results": {"notes": ["The conductivity would be 7% higher without four-phonon scattering, and unchanged in the relaxation-time approximation.", "Our own correction for the longest sound waves, which phono3py's mesh samples poorly, gives 17% of the conductivity.", "The grains' walls are taken to scatter every phonon. The conductivity in grains includes 0.41 W/(m K) of tunnelling, which was calculated again with the walls' scattering added to the modes' widths.", "Tunnelling isn't calculated again for the mean values without four-phonon scattering and with one isotope of each element, but is held at 0.41 W/(m K).", "By the fitted force constants, the lowest optical mode at Γ is 50 cm⁻¹, with 98% of its kinetic energy on Te (98% on Te2); and the lowest mode of the waves that double the cell, at L, is 37 cm⁻¹, moving the atoms mostly across the wavevector, with 48% of its kinetic energy on La, 23% on Sb and 20% on Te (11% on Te1). Under 40 cm⁻¹ the fit can be off by tens of cm⁻¹, and can hide a weak instability. A mode can be low because its atoms are heavy, so these shares needn't show which atom is held most loosely.", "At 600 K its phonons are strongly damped. Heat then also shifts their frequencies, which is left out, and can change the value by a third or more.", "A separate calculation of its harmonic spectrum, by frozen waves, found no imaginary mode at its own wavevectors.", "The remaining notes are on the crystal's structure and ground state.", "At its size, the gap in r²SCAN is typically 20 to 40% too narrow, by our tests, and can be under half the real one."]}, "run_times": {"this_property": ["Drawing of randomly displaced supercells: 2 s on 4 vCPUs (AMD EPYC).", "r²SCAN single point, 28 runs: from 30 s (150 atoms, 2 k-points) to 7.2 min (250 atoms, 2×2×2 k-mesh) on 16 vCPUs (AMD EPYC), summing to 45 min.", "r²SCAN DFPT permittivity and Born charges with their ground state (50 atoms, 3×3×3 k-mesh, further k-points of its own for the field's response): 2.7 min on 16 vCPUs (AMD EPYC).", "phono3py and FourPhonon, phonon Boltzmann transport with three-phonon scattering and randomly sampled four-phonon processes, after a fit of force constants to given forces (50 atoms, 125 three-phonon q-points): 3.8 min on 16 vCPUs (AMD EPYC).", "Together these used 14 vCPU-hours."]}}